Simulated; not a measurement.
{"formula": "WO3", "space_group": "Pbcn", "property": "vacancy", "of": {"defect": "W vacancy", "charge": 0}, "method": {"name": "r²SCAN supercell, relaxed in a fixed cell", "program": "dft", "known_error": "In 25 pure metals the vacancy's energy was 0.3 eV from the measured one on average and up to 1.1 eV off, and five vacancies other than O's in compounds with a gap were 0.2 to 1.1 eV too low; no alloy or metallic compound was checked, and of magnetic compounds only two oxides, whose O vacancies were 0.3 and 0.9 eV too high."}, "notes": ["It is in a supercell of 64 atoms that repeats every 10.5 Å.", "In the compound the chemical potential of W is at most its element's, and wherever it is lower, the vacancy costs less by as much.", "Only the neutral defect was calculated, though in a crystal with a gap a charged one may cost less.", "The values leave out spin–orbit coupling.", "The remaining notes are on the crystal's structure and ground state.", "A measured crystal that otherwise matches it is reported with a distortion to a lower symmetry, which the calculated one lacks.", "The gap in r²SCAN is typically 20 to 30% too narrow, by our tests."], "caution": "Some of these results are doubtful; see the notes after them.", "values": {"formation_energy_with_its_atom_put_in_its_element_eV": 13.73, "element_as": "bcc W (space group Im-3m)", "change_of_net_moment_muB": 0.0}, "structure": {"cell": {"a": 7.338, "b": 7.769, "c": 7.58}, "sites": [["W", "8d", 0.2482, 0.2181, 0.0279], ["O", "8d", 0.0004, 0.2206, 0.9655], ["O", "8d", 0.2144, 0.2424, 0.2594], ["O", "8d", 0.2181, 0.4948, 0.0122]], "relaxed_in": "r²SCAN", "starting_structure": "a calculated one from the Materials Project"}, "ground_state": {"method": "r²SCAN", "program": "dft", "energy_above_hull_meV_per_atom": 0, "magnetic_order": "none"}, "notes_on_the_results": {"notes": ["With no atom moved, it would take 22.52 eV in a run without spin, and perhaps far less with spin.", "Relaxing moves the nearest atoms: 5 O by between 0.65 Å inwards and 0.16 Å outwards. That counts only the distance from the site, and the whole move is up to 1.56 Å. The distances that shorten by 0.4 Å or more, to under 3.6 Å, are 2 O–O from 2.73 to 1.27 Å, 1 O–W from 4.10 to 3.12 Å, 1 O–O from 2.72 to 2.15 Å, 2 O–O from 3.24 to 2.78 Å, 2 O–O from 3.92 to 3.04 Å, 1 O–O from 4.39 to 3.06 Å and 7 more, which may include new bonds.", "The crystal's gap in r²SCAN is 2.01 eV, and the vacancy leaves 2.0 empty states in it, about 0.9 eV above the valence band.", "Many real oxides, nitrides and halides trap a hole on one or two anions beside a cation's vacancy, and a functional without exact exchange tends to spread it. So such a vacancy's empty levels may lie much deeper in the gap, and nothing here shows that it is a shallow acceptor.", "One W lies 7.3 Å away, about as far as the supercell reaches, yet its bond to one O, which is 5.5 Å from the defect, goes from 1.89 to 2.03 Å. So the distortion may be that of the defect and its copies together, and a lone one's may differ. A learned potential (PET-OMat) gave DFT its first guess. It also pushed the atoms around this vacancy to look for other minima, and the lowest that it reached in that way led DFT to the form that counts. Such a search can miss a still lower one. Six further starting structures for DFT had a new bond or two between the vacancy's anions. Those gave no clearly lower form. Also relaxed: the same site from its first guess, 0.06 eV higher (its largest move is O's 1.88 Å and its shortest new contact is O–O at 1.25 Å); the same site from a starting structure with bonded anions, 0.21 eV higher (its largest move is O's 2.28 Å and its shortest new contact is O–O at 1.25 Å); the same site from a starting structure with bonded anions, 0.30 eV higher (its largest move is O's 1.81 Å and its shortest new contact is O–O at 1.27 Å); the same site from a starting structure with bonded anions, 0.37 eV higher; the same site from a starting structure with bonded anions, 0.55 eV higher; the same site from a starting structure with bonded anions, 1.05 eV higher; the same site from the undistorted crystal, 2.48 eV higher."]}, "run_times": {"this_property": ["The learned potential PET-OMat, relaxations of a supercell with a vacancy (63 atoms, 1 defect position): 3.3 min on 16 vCPUs (AMD EPYC).", "r²SCAN relaxation in a fixed cell, 12 runs (2×2×2 k-mesh): from 31 s (64 atoms, 7 steps) to 3.8 min (63 atoms, spin-polarised, 20 steps) on 16 vCPUs (AMD EPYC), summing to 20 min.", "r²SCAN single point, 24 runs: from 24 s (64 atoms, 16 k-points) to 84 s (63 atoms, 2×2×2 k-mesh, spin-polarised) on 16 vCPUs (AMD EPYC), summing to 16 min.", "r²SCAN single point, 2 runs (32 atoms): 13 s (16 k-points) and 20 s (32 k-points) on 4 vCPUs (AMD EPYC).", "Together these used 11 vCPU-hours.", "Its runs, timed or not, include those on the perfect crystal, but not any shared ones behind its element's energy."]}}